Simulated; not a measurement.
{"formula": "CaSc2HfS6", "space_group": "R3", "property": "band gap under pressure", "method": {"name": "r²SCAN, from cells of slightly less and more volume with the shape and atoms relaxed, at 0 K", "program": "dft", "known_error": "In our tests of r²SCAN on nine mostly stiff crystals without moments, the gap's dE/d ln V was on average 1.0 eV from the measured one and its dE/dP 7 meV per GPa, though a soft crystal's error per GPa can be many times that."}, "notes": ["The slopes leave out spin–orbit coupling, which can change them.", "The remaining notes are on the crystal's structure and ground state.", "The gap in r²SCAN is typically 20 to 30% too narrow, by our tests."], "values": {"gap_slope_with_pressure_meV_per_GPa": -14.4, "gap_slope_with_log_volume_eV": 1.14, "least_direct_gap_slope_with_log_volume_eV": 1.14, "hydrostatic_bulk_modulus_GPa": 79.2}, "structure": {"cell": {"a": 6.575, "c": 17.836}, "sites": [["Ca", "3a", 0, 0, 0], ["Sc", "3a", 0, 0, 0.1994], ["Sc", "3a", 0, 0, 0.7048], ["Hf", "3a", 0, 0, 0.5121], ["S", "9b", 0.0023, 0.3217, 0.1106], ["S", "9b", 0.0606, 0.7066, 0.2738]], "relaxed_in": "r²SCAN", "starting_structure": "a calculated one from the Alexandria database"}, "ground_state": {"method": "r²SCAN", "program": "dft", "energy_above_hull_meV_per_atom": 53, "band_gap_eV": 2.21, "band_gap_with_spin_orbit_eV": 2.18, "magnetic_order": "none"}, "notes_on_the_results": {"notes": ["With 2% less and more volume (steps of 0.02 in ln V), and the shape and atoms relaxed, the pressure changes by +1.65 and −1.52 GPa, which is a bulk modulus of 79.2 GPa. Each 1% of volume changes a by 0.31% and c by 0.38%.", "The r²SCAN gap changes by −25 meV when squeezed and by +21 meV when stretched, so dE/d ln V is 1.14 eV and dE/dP is −14.4 meV per GPa.", "The gap stays direct, so the least direct gap has nearly the same slope."]}, "run_times": {"this_property": ["r²SCAN relaxation in a fixed cell, 5 runs (10 atoms, 6×6×6 k-mesh): from 8 s (1 step) to 16 s (5 steps) on 16 vCPUs (AMD EPYC), summing to 60 s.", "r²SCAN single point with band energies, 3 runs (10 atoms, 50 k-points, bands at 38 k-points): 12 to 15 s each on 4 vCPUs (AMD EPYC), summing to 39 s.", "Together these used 19 vCPU-minutes."]}}